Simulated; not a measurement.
{"formula": "Ba4Pd2Ag5", "space_group": "P2/m", "property": "orbital make-up of the electronic states", "method": {"name": "r²SCAN, with Löwdin's projections of the states", "program": "our DFT code", "known_error": "In our tests on 61 crystals, our DFT code and VASP agreed within 0.05 eV on a centre and 1 point on a share nine times in ten, but another choice of orbitals often changes a share by 10 to 60% of itself, and typically moves a centre by 0.1 eV, or by 0.3 for an early metal's d and 0.7 for a metal's p."}, "notes": ["Our DFT code projects the states on free atoms' orbitals, made orthogonal by Löwdin's method, and our own script averages over energy, so counts and shares are approximate.", "A shell's centre is the mean energy of the middle 80% of its filled states, over all its element's atoms, and its marks are the means around their 10% and 90% points. Its count includes its share of the bonds, so a formally empty shell has one too.", "Energies are from the Fermi level, and states are counted down to −12 eV, or −17 for Ba 5p. A shell may have gaps between its marks, so its centre is a mean and needn't be a level. Weight in a distant band can pull a mark far out, and the centre too.", "Densities of states are of both spins, and are converged to about 5%, except beside narrow peaks and in dips. Those at the Fermi level are averaged over about 0.1 eV, so beside a steep edge they take in its tail.", "The empty d shell of Ba is projected on for the shares, and not for the counts.", "The d shell of Ba is wide enough to take in part of the neighbours' states, so its weight at the Fermi level can be too high.", "These states are calculated without spin–orbit coupling, which would split Ba 5p."], "caution": "Some of these results are doubtful; see the notes after them.", "values": {"filled_shells": {"Ba 5p": {"electrons_per_atom": 6.0, "centre_eV": -13.94, "lower_mark_eV": -14.1, "upper_mark_eV": -13.8}, "Pd 4d": {"electrons_per_atom": 9.7, "centre_eV": -2.44, "lower_mark_eV": -3.5, "upper_mark_eV": -1.6}, "Ag 4d": {"electrons_per_atom": 9.9, "centre_eV": -4.74, "lower_mark_eV": -5.2, "upper_mark_eV": -4.1}}, "states_at_the_fermi_level_per_eV_per_atom": 0.37, "mean_states_per_eV_per_atom_in_ranges_from_the_fermi_level": {"−1.5 to 0 eV": 0.41, "−0.3 to 0 eV": 0.38, "0 to 0.3 eV": 0.41, "0 to 1.5 eV": 0.58}, "shares_at_the_fermi_level_percent": {"Ba 5d": 48, "Pd 4d": 6, "Ag 4d": 3, "the rest": 43}, "states_at_the_fermi_level_per_eV_per_atom_of_its_element": {"Ba 5d": 0.49, "Pd 4d": 0.13, "Ag 4d": 0.023}}, "structure": {"cell": {"a": 7.79, "b": 4.506, "c": 9.295, "beta": 92.31}, "sites": [["Ba", "2m", 0.256, 0, 0.3816], ["Ba", "2m", 0.2805, 0, 0.851], ["Pd", "2n", 0.4373, 0.5, 0.6332], ["Ag", "1b", 0, 0.5, 0], ["Ag", "2n", 0.0828, 0.5, 0.6346], ["Ag", "2n", 0.361, 0.5, 0.1148]], "relaxed_in": "r²SCAN", "starting_structure": "a calculated one from the Alexandria database"}, "ground_state": {"method": "r²SCAN", "program": "our DFT code", "energy_above_hull_meV_per_atom": 75, "magnetic_order": "none"}, "notes_on_the_results": {"notes": ["Within 1.5 eV of the Fermi level the density of states, per eV and atom and averaged over about 0.1 eV, is highest (0.93) at the upper end of that range. Within 1.5 eV of the Fermi level it is lowest (0.19) at −1.15 eV.", "The rest of the states lies in shells that aren't named, such as most elements' outer s, or in no orbital, as between the atoms. At the Fermi level it is so large that the named shells are a poor description. Most metals' empty p shells aren't projected on, so their neighbours' counts and shares take in part of that weight."]}, "run_times": {"this_property": ["Our DFT code, r²SCAN single point with density of states, 2 runs (11 atoms, 160 k-points, 945-point k-mesh for the density of states): 73 to 75 s each on 16 vCPUs (Intel Xeon).", "Of these, the runs added for the analysis of the shells (methods run: r²SCAN) used 19 vCPU-minutes.", "Of these, the runs added for the analysis of the Fermi level (methods run: r²SCAN) used 20 vCPU-minutes.", "A calculation may also rest on runs that weren't added for it."]}}